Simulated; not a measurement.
{"formula": "Na2Ti3O7", "space_group": "P2_1/m", "property": "relaxed structure and ground state", "method": {"name": "PBE", "program": "VASP 6.6.1", "in_general": "The crystal is relaxed with density functional theory in VASP, a plane-wave PAW code, using PBE, a GGA functional, with spin. DFT starts from a learned potential's guess (PET-MAD or PET-OMat) where that lies near the starting structure, and from the starting structure too where the guess goes far. A few collinear magnetic orders are tried wherever a moment survives, and the relaxation keeps the starting symmetry unless such an order lowers it. All this is at 0 K, for perfectly ordered crystals, without zero-point energy, spin–orbit coupling, a Hubbard U or long-range dispersion forces. VASP gives the energies, forces and stresses, and our own optimiser moves the atoms and the cell, with the stress corrected for the finite cutoff."}, "values": {"volume_Å3_per_atom": 12.42, "density_g_per_cm3": 3.36, "formation_energy_eV_per_atom": -2.772, "band_gap_eV": 3.08, "least_direct_gap_eV": 3.1, "magnetic_order": "none"}, "structure": {"cell": {"a": 8.65, "b": 3.813, "c": 9.231, "beta": 101.67}, "sites": [["Na", "2e", -0.0002, 0.25, 0.1575], ["Na", "2e", 0.181, 0.25, 0.5894], ["Ti", "2e", 0.5319, 0.25, 0.2793], ["Ti", "2e", 0.6467, 0.25, 0.9844], ["Ti", "2e", 0.7474, 0.25, 0.6746], ["O", "2e", 0.3056, 0.25, 0.3184], ["O", "2e", 0.4151, 0.25, 0.0441], ["O", "2e", 0.5138, 0.25, 0.7529], ["O", "2e", 0.6508, 0.25, 0.4607], ["O", "2e", 0.7183, 0.25, 0.1859], ["O", "2e", 0.8233, 0.25, 0.9079], ["O", "2e", 0.9418, 0.25, 0.6537]], "relaxed_in": "PBE", "starting_structure": "a measured one from the Crystallography Open Database", "before_relaxation": {"space_group": "P2_1/m", "cell": {"a": 8.571, "b": 3.804, "c": 9.135, "beta": 101.57}, "sites": [["Na", "2e", 0.008, 0.25, 0.154], ["Na", "2e", 0.182, 0.25, 0.595], ["Ti", "2e", 0.5278, 0.25, 0.2806], ["Ti", "2e", 0.642, 0.25, 0.9811], ["Ti", "2e", 0.7467, 0.25, 0.673], ["O", "2e", 0.291, 0.25, 0.313], ["O", "2e", 0.405, 0.25, 0.031], ["O", "2e", 0.497, 0.25, 0.745], ["O", "2e", 0.64, 0.25, 0.473], ["O", "2e", 0.721, 0.25, 0.195], ["O", "2e", 0.814, 0.25, 0.885], ["O", "2e", 0.938, 0.25, 0.645]]}}, "measured": ["Measured at an unlisted temperature: a = 8.571 Å, b = 3.804 Å, c = 9.135 Å and β = 101.57° (Andersson and Wadsley, Acta Crystallographica 14, 1245, 1961; COD 2310331). The relaxed volume is 2.2% larger. In the measured cell, the relaxed fractional coordinates put every atom within 0.21 Å of its measured place."], "notes_on_the_results": {"notes": ["Relaxed Na₂Ti₃O₇: space group P2_1/m, 24 atoms in the primitive cell, 12.42 Å³ per atom, 3.36 g/cm³", "Neighbours: Na1 has 7 O at 2.49 to 2.76 Å. Na2 has 9 O (3 at 2.26 to 2.50 and 6 at 2.82 to 2.97 Å). Ti1 and Ti2 have 6 O at 1.78 to 2.21 Å [TiO₆ octahedron, uneven bonds, angles 78 to 105°]. Ti3 has 6 O (1 at 1.73 and 5 at 1.96 to 2.28 Å) [TiO₆ octahedron, uneven bonds, angles 76 to 104°]. O1 has 3 Ti (2 at 1.96 and 1 at 2.06 Å) and 2 Na at 2.76 and 2.92 Å. O2 has 4 Ti (2 at 1.98, 1 at 2.18 and 1 at 2.20 Å). O3 has 4 Ti (2 at 1.96, 1 at 2.21 and 1 at 2.28 Å, the nearest two 154° apart). O4 has 2 Ti at 1.78 and 1.98 Å (170° apart) and 2 Na at 2.50 Å. O5 has 2 Ti at 1.84 and 1.98 Å (108° apart) and 3 Na (1 at 2.50 and 2 at 2.82 Å). O6 has 2 Ti at 1.81 and 2.12 Å (107° apart) and 3 Na (1 at 2.49 and 2 at 2.59 Å). O7 has 1 Ti at 1.73 Å and 5 Na (1 at 2.26, 2 at 2.56 and 2 at 2.97 Å). The shortest Na–Ti distance is 3.07 Å, Ti–Ti 3.08 Å and Na–Na 3.48 Å.", "DFT ends in this structure both from the starting structure and from a learned potential's guess.", "Formation energy: −2.772 eV per atom, from bcc Na (space group Im-3m), hcp Ti (space group P6_3/mmc) and O₂ molecules.", "Magnetism: no moments survive from a start with parallel spins.", "Band gap (PBE): 3.08 eV, indirect, from Γ to the zone-boundary point k = (0, 0, 0.5). The least direct gap is 3.10 eV, at Γ. Here k is in the reciprocal axes of the conventional cell."]}, "run_times": {"this_calculation": ["The learned potential PET-MAD, first guess at the structure, which DFT may not use (24 atoms): 17 s on 4 vCPUs (Intel Xeon).", "VASP, PBE single point, 3 runs (24 atoms): from 47 s (16 k-points, spin-polarised, light settings) to 1.9 min (72 k-points) on 32 vCPUs, summing to 3.5 min.", "The learned potential PET-OMat, finite-difference Hessian to precondition DFT's relaxation, 2 runs (24 atoms): 14 s each on 4 vCPUs (AMD EPYC).", "VASP, PBE relaxation, 2 runs (24 atoms): 1.9 min (16 k-points, 3 steps) and 5.9 min (12 k-points, 10 steps) on 32 vCPUs (AMD EPYC).", "VASP, PBE single point with band energies (24 atoms, 36 k-points, bands at 130 k-points): 7.7 min on 32 vCPUs (AMD EPYC).", "Together these used 10 vCPU-hours."]}}